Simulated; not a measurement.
{"formula": "V12PtGa3", "space_group": "Pmmm", "property": "Bader charges", "method": {"name": "r²SCAN, with Bader's analysis of the density", "program": "our DFT code", "known_error": "In our tests on over 100 crystals, our DFT code's and VASP's mean charges of an element differed by 0.01 e in the median, and by about 0.3 e at most, in perchlorates, where our DFT code's match a calculation with all the electrons."}, "notes": ["Sites are numbered by element in the order of the structure's list, and are given only where an element's atoms differ by 0.05 e or more.", "A Bader charge is not an oxidation state: in a salt it's usually smaller, and in an alloy it also counts how the atoms share the space.", "Our own script averages the atoms' charges, and gives any maximum of the density on a bond between two like atoms of a non-metal or metalloid to those atoms.", "Electrons between the atoms, as in an electride, count as an atom's unless the density has a maximum there.", "The values leave out spin–orbit coupling.", "The remaining notes are on the crystal's structure and ground state.", "r²SCAN can give a metal moments that are too large, or that the real one lacks, and can choose the wrong order."], "structure": {"cell": {"a": 4.775, "b": 4.776, "c": 9.585}, "sites": [["V", "2i", 0.2512, 0, 0], ["V", "2j", 0.2494, 0, 0.5], ["V", "2r", 0, 0.5, 0.1203], ["V", "2r", 0, 0.5, 0.371], ["V", "4v", 0.5, 0.2501, 0.2503], ["Pt", "1f", 0.5, 0.5, 0], ["Ga", "1h", 0.5, 0.5, 0.5], ["Ga", "2q", 0, 0, 0.2496]], "relaxed_in": "r²SCAN", "starting_structure": "a calculated one from the Alexandria database"}, "values": {"mean_charges_e": {"V": 0.49, "Pt": -2.31, "Ga": -1.17}, "charges_of_unlike_sites_e": {"V1": 0.57, "V2": 0.42, "V3": 0.6, "V4": 0.39, "V5": 0.47}, "mean_basin_volumes_Å3": {"V": 12.0, "Pt": 22.3, "Ga": 17.4}}, "ground_state": {"method": "r²SCAN", "program": "our DFT code", "energy_above_hull_meV_per_atom": 16, "magnetic_order": "antiferromagnetic"}, "run_times": {"this_property": ["Our DFT code, r²SCAN single point with Bader charges (32 atoms, 224 k-points, spin-polarised): 8.3 min on 16 vCPUs (Intel Xeon)."]}}